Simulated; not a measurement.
{"formula": "PbCeCuS4", "space_group": "P2_1/m", "property": "relaxed structure and formation energy", "method": {"name": "r²SCAN", "program": "dft", "known_error": "On compounds other than oxides and halides in our tests, it missed measured formation enthalpies by 0.06 eV per atom and volumes by 1.6% on average. Its competing phases and elements may have used any of our builds. Put on one zero, their energies agreed within 0.13 meV per atom in nine of ten, but about one magnetic run in fifty ended in another state."}, "notes": ["A learned potential took the relaxation's first steps, and DFT finished it. No distortion of lower symmetry was looked for, except any that an order of spins or orbitals brings, so the crystal may be unstable against one.", "The values with spin–orbit coupling rest on a further run, with no atom moved and the spins started along c. All the others leave it out. In our tests on four compounds of Pb, formation energies lay 0.12 eV per atom below measured enthalpies on average without the coupling, and 0.03 below with it.", "The hull is built from a list of measured and predicted phases of these elements, in the same method. Most of those were relaxed by a learned potential and then loosely by DFT, which in a few left the potential's cell as it was.", "In our tests the cohesive energies of 22 transition metals missed by 0.4 eV per atom on average, and a compound carries its elements' errors in proportion.", "Without spin–orbit coupling, which lowers free atoms of Tl, Pb, Bi and Po, the cohesive energy is too high.", "The states at the Fermi level are averaged over about 0.1 eV.", "A label such as S1 counts that element's sites, in the structure's order.", "The formation energy is relative to fcc Pb, fcc Ce, fcc Cu and orthorhombic S₈.", "Our list of phases has no other structure of this formula, so none was compared.", "r²SCAN leaves the 4f electron of trivalent Ce at the Fermi level, which can make an insulator a metal. A partly filled 4f shell has several states in r²SCAN, and a calculation can end in one that is up to 0.1 eV per atom above the lowest."], "caution": "Some of these results are doubtful; see the notes after them.", "structure": {"cell": {"a": 6.825, "b": 5.567, "c": 8.349, "beta": 107.44}, "sites": [["Pb", "2e", 0.2113, 0.25, 0.4454], ["Ce", "2e", 0.2368, 0.25, 0.9403], ["Cu", "2e", 0.7388, 0.25, 0.8176], ["S", "2e", 0.9245, 0.25, 0.0922], ["S", "2e", 0.9322, 0.25, 0.6332], ["S", "4f", 0.4811, 0.5149, 0.7708]], "relaxed_in": "r²SCAN", "before_relaxation": {"source": "a calculated one from the Alexandria database", "space_group": "P2_1/m", "cell": {"a": 6.88, "b": 5.523, "c": 8.423, "beta": 107.25}, "sites": [["Pb", "2e", 0.2145, 0.25, 0.448], ["Ce", "2e", 0.2351, 0.25, 0.9407], ["Cu", "2e", 0.7421, 0.25, 0.8195], ["S", "2e", 0.9245, 0.25, 0.0927], ["S", "2e", 0.9348, 0.25, 0.6353], ["S", "4f", 0.4801, 0.5151, 0.7714]]}}, "values": {"formation_energy_eV_per_atom": -1.116, "energy_above_hull_meV_per_atom": 48, "cohesive_energy_eV_per_atom": 4.33, "band_gap_eV": 0.0, "states_at_fermi_level_per_eV_per_atom": 0.37, "unenhanced_sommerfeld_coefficient_mJ_per_K2_per_mol_of_atoms": 0.87, "density_g_per_cm3": 5.92, "volume_Å3_per_atom": 21.62, "magnetic_order": "antiferromagnetic", "kind_of_order_is_decided_in_this_method": false, "net_moment_μB_per_formula_unit": 0.0, "formation_energy_with_spin_orbit_eV_per_atom": -1.08, "band_gap_with_spin_orbit_eV": 0.0, "states_at_fermi_level_with_spin_orbit_per_eV_per_atom": 0.67, "dimensions_of_bonding": 3, "is_polar": false, "nearest_neighbours_Å": {"Cu–S": 2.24, "Ce–S": 2.77, "Pb–S": 2.81}, "neighbours": {"Pb": "6 S at 2.81 to 3.15 Å [2 more S at 3.41 Å]", "Ce": "8 S at 2.77 to 2.98 Å and 3 Cu (1 at 3.24 and 2 at 3.41 Å)", "Cu": "4 S (2 at 2.24, 1 at 2.26 and 1 at 2.31 Å) and 3 Ce (1 at 3.24 and 2 at 3.41 Å) [CuS₄, with angles of 82, 110, 115 and 117°]", "S1": "1 Cu at 2.26 Å, 3 Ce (1 at 2.79 and 2 at 2.98 Å) and 1 Pb at 3.01 Å", "S2": "1 Cu at 2.31 Å, 1 Ce at 2.77 Å and 3 Pb (1 at 2.81 and 2 at 2.96 Å)", "S3": "1 Cu at 2.24 Å, 1 S at 2.62 Å, 2 Ce at 2.89 and 2.91 Å and 1 Pb at 3.15 Å"}, "shortest_distances_of_other_pairs_Å": {"Pb–Cu": 3.62}, "lowest_mixture_of_other_formulas": [{"formula": "Ce3Cu2S7", "space_group": "P6_3", "share_of_atoms": 0.429, "formation_energy_eV_per_atom": -1.651, "structure_is_by_analogy": true}, {"formula": "PbS", "space_group": "Fm-3m", "share_of_atoms": 0.286, "formation_energy_eV_per_atom": -0.666}, {"formula": "CeS3", "space_group": "P2_1/m", "share_of_atoms": 0.143, "formation_energy_eV_per_atom": -1.567, "structure_is_by_analogy": true}, {"formula": "CuS", "space_group": "R-3m", "share_of_atoms": 0.143, "formation_energy_eV_per_atom": -0.293, "structure_is_from": "our own calculations"}], "energy_above_that_mixture_meV_per_atom": 48}, "notes_on_the_results": {"notes": ["Through its 6 S, Pb shares a face with 1 Ce, edges with 2 Pb, 2 Ce and 1 Cu, and corners with 2 Pb (Pb–S–Pb 140°), 3 Ce and 4 Cu. Through its 8 S, Ce shares a face with 1 Pb, edges with 2 Pb, 4 Ce and 4 Cu, and corners with 3 Pb and 2 Ce. Through its 4 S, Cu shares edges with 1 Pb and 4 Ce, and corners with 4 Pb.", "The CuS in the mixture lies 8 meV per atom below a measured form, which is in space group P6_3/mmc (COD 9009723).", "The magnetic order is undecided, since the lowest states are too close to rank with confidence. Only some starts reach its moments, and DFT often gives such a metal moments that the real one lacks, so this one's may not be real.", "Spin–orbit coupling's change in the states at the Fermi level is so large that it may come from a sharp peak in the density of states, and is then unreliable."]}, "run_times": {"relaxation_and_ground_state": ["The learned potential PET-MAD, first guess at the structure, which DFT may not use (14 atoms): 13 s on 4 vCPUs (AMD EPYC).", "r²SCAN single point (14 atoms, 36 k-points, spin-polarised): 16 s on 4 vCPUs (Intel Xeon).", "r²SCAN single point, 14 runs: from 9 s (14 atoms, 150 k-points, spin-polarised, light settings) to 83 s (28 atoms, 80 k-points, spin-polarised, light settings) on 16 vCPUs, summing to 6.4 min.", "r²SCAN relaxation, 6 runs: from 10 s (14 atoms, 144 k-points, 5 steps) to 2.1 min (28 atoms, 144 k-points, spin-polarised, 5 steps) on 16 vCPUs, summing to 5.5 min.", "r²SCAN single point, 3 runs (28 atoms, 80 k-points, spin-polarised, light settings): 2.4 to 4.1 min each on 16 vCPUs (Intel Xeon), summing to 9.2 min.", "r²SCAN single point with band energies (28 atoms, 144 k-points, bands at 125 k-points, spin-polarised): 3.0 min on 16 vCPUs (Intel Xeon).", "r²SCAN single point with density of states, 2 runs (28 atoms, 36 k-points, 288-point k-mesh for the density of states, spin-polarised): 29 s to 1.7 min each on 16 vCPUs.", "r²SCAN+SOC single point with density of states (28 atoms, 36 k-points, 288-point k-mesh for the density of states): 4.5 min on 16 vCPUs (Intel Xeon).", "Together these used 8.3 vCPU-hours."]}}